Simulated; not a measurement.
{"formula": "C11H15CrN2O10", "space_group": "C2/c", "property": "orbital make-up of the electronic states", "method": {"name": "r²SCAN+rVV10, with Löwdin's projections of the states", "program": "our DFT code", "known_error": "In our tests on 61 crystals, our DFT code and VASP agreed within 0.05 eV on a centre and 1 point on a share nine times in ten, but another choice of orbitals often changes a share by 10 to 60% of itself, and typically moves a centre by 0.1 eV, or by 0.3 for an early metal's d and 0.7 for a metal's p."}, "notes": ["Our DFT code projects the states on free atoms' orbitals, made orthogonal by Löwdin's method, and our own script averages over energy, so counts and shares are approximate.", "A shell's centre is the mean energy of the middle 80% of its filled states, over all its element's atoms, and its marks are the means around their 10% and 90% points. Its count includes its share of the bonds, so a formally empty shell has one too.", "Energies are from the valence-band top, and states are counted down to −12 eV. A shell may have gaps between its marks, so its centre is a mean and needn't be a level. Weight in a distant band can pull a mark far out, and the centre too.", "The shares of the highest filled and the lowest empty state are means over any states that are degenerate with them. Those within 0.3 eV can differ, since a flatter band nearby can outweigh that state.", "The rest of the states lies in shells that aren't named, such as most elements' outer s, or in no orbital, as between the atoms. Most metals' empty p shells aren't projected on, so their neighbours' counts and shares take in part of that weight.", "The remaining notes are on the crystal's structure and ground state.", "Without a U, the gap in r²SCAN+rVV10 of a compound with moments on an open d shell can be several times too narrow.", "r²SCAN+rVV10 can choose the wrong magnetic order, or give one to a crystal that really has none."], "caution": "Some of these results are doubtful; see the notes after them.", "structure": {"cell": {"a": 11.419, "b": 20.427, "c": 7.003, "beta": 120.97}, "sites": [["N", "4e", 0, 0.0451, 0.25], ["N", "4e", 0, 0.8441, 0.25], ["H", "4e", 0, 0.0951, 0.25], ["H", "8f", 0.1014, 0.3904, 0.6494], ["H", "8f", 0.0944, 0.2434, 0.7553], ["H", "8f", 0.1518, 0.1749, 0.671], ["H", "8f", 0.1964, 0.042, 0.3058], ["H", "8f", 0.2064, 0.3399, 0.6441], ["H", "8f", 0.2076, 0.0773, 0.8118], ["H", "8f", 0.2055, 0.1853, 0.9548], ["Cr", "4e", 0, 0.3498, 0.25], ["C", "4e", 0, 0.9097, 0.25], ["C", "8f", 0.0656, 0.4795, 0.2435], ["C", "8f", 0.0708, 0.2202, 0.2591], ["C", "8f", 0.1115, 0.0127, 0.2828], ["C", "8f", 0.1155, 0.054, 0.7851], ["C", "8f", 0.1193, 0.1916, 0.7846], ["O", "8f", 0.1076, 0.3484, 0.585], ["O", "8f", 0.1112, 0.4217, 0.2452], ["O", "8f", 0.117, 0.277, 0.2594], ["O", "8f", 0.1181, 0.4694, 0.7321], ["O", "8f", 0.1276, 0.1675, 0.2714]], "relaxed_in": "r²SCAN+rVV10", "starting_structure": "a measured one from the Crystallography Open Database"}, "values": {"filled_shells": {"N 2p": {"electrons_per_atom": 3.2, "centre_eV": -5.68, "lower_mark_eV": -10.1, "upper_mark_eV": -0.2}, "H 1s": {"electrons_per_atom": 0.6, "centre_eV": -6.36, "lower_mark_eV": -9.9, "upper_mark_eV": -3.5}, "Cr 3d": {"electrons_per_atom": 4.1, "centre_eV": -2.18, "lower_mark_eV": -6.9, "upper_mark_eV": -0.5}, "C 2p": {"electrons_per_atom": 2.5, "centre_eV": -5.8, "lower_mark_eV": -10.1, "upper_mark_eV": -2.2}, "O 2p": {"electrons_per_atom": 4.8, "centre_eV": -4.57, "lower_mark_eV": -8.5, "upper_mark_eV": -1.7}}, "shares_within_0.3_eV_of_the_valence_band_top_percent": {"N 2p": 53, "C 2p": 31, "H 1s": 11, "O 2p": 2, "Cr 3d": 1, "the rest": 1}, "shares_within_0.3_eV_of_the_conduction_band_bottom_percent": {"C 2p": 44, "O 2p": 41, "Cr 3d": 10, "H 1s": 1, "the rest": 4}, "shares_of_the_highest_filled_state_percent": {"N 2p": 55, "C 2p": 31, "H 1s": 10, "O 2p": 2, "Cr 3d": 1, "the rest": 1}, "shares_of_the_lowest_empty_state_percent": {"C 2p": 46, "O 2p": 39, "Cr 3d": 11, "the rest": 4}}, "ground_state": {"method": "r²SCAN+rVV10", "program": "our DFT code", "energy_above_hull_meV_per_atom": 149, "magnetic_order": "antiferromagnetic", "kind_of_order_is_decided_in_this_method": false}, "notes_on_the_results": {"notes": ["What a shell has below the lowest energy that is counted, as in the 2s bands of N, O and F, is left out, so its count can be short. That limit may run through a band here, so the marks and centres of N 2p and C 2p may depend on it.", "The remaining notes are on the crystal's structure and ground state.", "Its volume ends 6% smaller than in the measured structure from which it began. The calculation leaves out thermal and zero-point expansion.", "The magnetic order is undecided, since the lowest states are too close to rank with confidence.", "The gap depends on the order: in r²SCAN+rVV10 and on the same k-points, another state, with a net moment of 3.0 μB per formula unit, has a gap that is 0.05 eV narrower."]}, "run_times": {"this_property": ["Our DFT code, r²SCAN+rVV10 single point with density of states (78 atoms, 4×4×4 k-mesh, 9×9×9 k-mesh for the density of states, spin-polarised): 31 min on 16 vCPUs (Intel Xeon)."]}}